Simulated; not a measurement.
{"formula": "NaHgUBr6", "space_group": "P-31c", "property": "magnetic ordering temperature, exchange couplings and magnons", "method": {"name": "r²SCAN+rVV10 fit to collinear orders' energies, with a classical Monte Carlo", "program": "The DFT code and UppASD 6.0.2", "known_error": "Our tests had too few crystals with such spins to give its error."}, "notes": ["These values belong to the calculated collinear order, which may well not be the real one, and another order would have others.", "The couplings are from the energies of collinear orders, with the relaxed crystal held. 9 runs were made, in cells of up to 36 atoms. The k-meshes have 16 to 48 points. The order's distortion, which is averaged out of the structure, is left out of these runs too. It lowers the calculated order, so the model can understate that order's stability and its ordering temperature.", "The Curie–Weiss temperature is much rougher than an ordering temperature, and can have the wrong sign where couplings compete.", "With the same couplings, quantum spins S would have mean-field and Curie–Weiss temperatures (S + 1)/S times as large as these classical ones.", "The remaining notes are on the crystal's structure and ground state.", "A partly filled 5f shell has several states in r²SCAN, and a calculation can end in one that is up to 0.1 eV per atom above the lowest, with another gap and another ranking of the magnetic orders.", "The ground state's moments on uranium are the spins alone, without the orbital moments that spin–orbit coupling brings. The real moments on uranium, and their order, may be quite different, or they may vanish.", "r²SCAN puts the filled 5f levels of uranium too high and the empty ones too low, so the real gap may be much wider than r²SCAN's, as it was by 1.5 to 2 eV in our tests of three dioxides.", "r²SCAN+rVV10 can choose the wrong magnetic order, or give one to a crystal that really has none."], "caution": "Some of these results are doubtful; see the notes after them.", "values": {"neel_temperature_K": null}, "structure": {"cell": {"a": 7.314, "c": 13.78}, "sites": [["Na", "2c", "1/3", "2/3", 0.25], ["Hg", "2b", 0, 0, 0], ["U", "2d", "2/3", "1/3", 0.25], ["Br", "12i", 0.0239, 0.3717, 0.635]], "relaxed_in": "r²SCAN+rVV10", "starting_structure": "a calculated one from the Alexandria database"}, "ground_state": {"method": "r²SCAN+rVV10", "program": "dft", "energy_above_hull_meV_per_atom": 115, "magnetic_order": "antiferromagnetic"}, "notes_on_the_results": {"notes": ["The fit is too poor for any of the figures below to be given as a value. Such a misfit comes from couplings of more than two spins, from orbitals that are filled differently in different orders, or from longer couplings than could be fitted.", "They are fitted to E = −Σ J e·e over pairs of unit vectors, so a positive J favours parallel spins. There are 2 couplings, out to 8.1 Å, which take in those of longer bonds. Of the couplings, 1 is too small to tell from none, and taken as none. The fit misses the energies by 6.3 meV per spin, where those energies span 24 meV per spin. The spins are U 1.0 μB, as their shares of the net moment when all are parallel. Spin–orbit coupling is left out, and the functional describes the f moments of U badly, so what follows may be far from the truth.", "The chief couplings in meV, each with the first atom's number of such neighbours and how their spins lie: U–U −3.41 (6 at 8.08 Å, 33% opposed).", "All of one atom's couplings add up to: U −6.82 meV. In such a sum each counts as positive where it favours this order. In the model, parallel spins lie 6.8 meV per spin above this order, with the structure held.", "Cooled in UppASD, the model ends in another collinear order, 14 meV per spin below this order. In that state the U–U pairs at 8.08 Å that are parallel in this order have a mean cosine of −1.00.", "In a classical Monte Carlo (UppASD) the cooled state orders at 57 K, against 79 K in mean field. That state isn't the collinear order that was calculated. The order's stiffness depends on distant couplings, which stand in for all longer ones, so the Monte Carlo's figure is rough. The Curie–Weiss temperature is −79 K for these classical spins.", "The remaining notes are on the crystal's structure and ground state.", "The crystal's relaxation moved far from the starting structure.", "The crystal's strongest bonds, judged by their lengths, formed layers before its relaxation, and now form a three-dimensional network.", "In its magnetic order, a distortion strains the crystal by up to 0.3% and shifts atoms by up to 0.02 Å, which is averaged out in the structure that is given.", "The ground state's band edges weren't searched for again with spin–orbit coupling, so its gap with that may be too wide."]}, "run_times": {"this_property": ["r²SCAN+rVV10 single point, 9 runs (spin-polarised): from 8 s (18 atoms, 48 k-points) to 59 s (36 atoms, 16 k-points) on 16 vCPUs (Intel Xeon), summing to 4.8 min.", "UppASD, classical Heisenberg Monte Carlo temperature scan with the model's ground state (4 spins and 12 couplings per cell, supercells of some thousands of spins): 29 s on 16 vCPUs (AMD EPYC).", "Together these used 85 vCPU-minutes."]}}